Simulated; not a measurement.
{"formula": "KPdAlF6", "space_group": "P312", "property": "magnetic ordering temperature, exchange couplings and magnons", "method": {"name": "r²SCAN fit to collinear orders' energies, with a classical Monte Carlo", "program": "The DFT code and UppASD 6.0.2", "known_error": "On insulators in our tests, it came within a quarter of the measured ordering temperature for 8 of 17, and was mostly too high."}, "notes": ["These values belong to the calculated collinear order, which may well not be the real one, and another order would have others.", "The couplings are from the energies of collinear orders, with the relaxed crystal held. 16 runs were made, in cells of up to 36 atoms. The k-meshes have 16 to 48 points.", "The model leaves out anisotropy, which can hold a collinear order against a small gain.", "The Curie–Weiss temperature is much rougher than an ordering temperature, and can have the wrong sign where couplings compete.", "A coupling's neighbours are the number of such pairs that an atom of its first site has, on average.", "With the same couplings, quantum spins S would have mean-field and Curie–Weiss temperatures (S + 1)/S times as large as these classical ones.", "The remaining notes are on the crystal's structure and ground state.", "r²SCAN can choose the wrong magnetic order, or give one to a crystal that really has none."], "caution": "Some of these results are doubtful; see the notes after them.", "structure": {"cell": {"a": 5.378, "c": 5.551}, "sites": [["K", "1a", 0, 0, 0], ["Pd", "1d", "1/3", "2/3", 0.5], ["Al", "1f", "2/3", "1/3", 0.5], ["F", "6l", 0.3945, 0.0503, 0.6865]], "relaxed_in": "r²SCAN", "starting_structure": "a calculated one from the Alexandria database"}, "values": {"neel_temperature_K": null, "mean_field_temperature_K": null, "curie_weiss_temperature_K": -2.8, "model_keeps_the_order": false, "magnon_bandwidth_meV": null, "mean_spins_with_what_they_induce_μB": {"Pd": 2.0}, "chief_couplings": [{"pair": "Pd–Pd", "distance_Å": 5.38, "neighbours": 6, "spins": "67% opposed", "J_meV": -0.12}, {"pair": "Pd–Pd", "distance_Å": 5.55, "neighbours": 2, "spins": "parallel", "J_meV": 0.0}, {"pair": "Pd–Pd", "distance_Å": 7.73, "neighbours": 12, "spins": "67% opposed", "J_meV": 0.0}, {"pair": "Pd–Pd", "distance_Å": 9.31, "neighbours": 6, "spins": "67% opposed", "J_meV": 0.0}]}, "ground_state": {"method": "r²SCAN", "program": "dft", "energy_above_hull_meV_per_atom": 29, "magnetic_order": "antiferromagnetic", "kind_of_order_is_decided_in_this_method": false}, "notes_on_the_results": {"notes": ["They are fitted to E = −Σ J e·e over pairs of unit vectors, so a positive J favours parallel spins. There are 5 couplings, out to 9.3 Å, which take in those of longer bonds. The fit misses the energies by 0.00 meV per spin, where those energies span 0.48 meV per spin.", "All of one atom's couplings add up to: Pd +0.23 meV. In such a sum each counts as positive where it favours this order. In the model, parallel spins lie 0.47 meV per spin above this order, with the structure held.", "Cooled in UppASD, the model ends in a spiral or canted state, 0.06 meV per spin below this order. That gain is 33.7% of the cooled state's energy. In that state the Pd–Pd pairs at 5.38 Å that are parallel in this order have a mean cosine of −0.50, and the Pd–Pd pairs at 5.38 Å that are opposed in this order have a mean cosine of −0.50.", "In a classical Monte Carlo (UppASD) the cooled state orders at 0.55 K, against 1.4 K in mean field. Since that state isn't the collinear order that was calculated, neither of its temperatures is given as a value.", "The remaining notes are on the crystal's structure and ground state.", "The magnetic order is undecided, since the lowest states are too close to rank with confidence.", "The gap depends on the order: in r²SCAN and on the same k-points, another state, with a net moment of 2.0 μB per formula unit, has a gap that is 0.07 eV narrower.", "Without a U, the gap in r²SCAN of a compound with moments on an open d shell can be several times too narrow."]}, "run_times": {"this_property": ["r²SCAN single point, 6 runs (18 atoms, spin-polarised): from 14 s (48 k-points) to 28 s (36 k-points) on 4 vCPUs (Intel Xeon), summing to 2.1 min.", "r²SCAN single point, 10 runs (36 atoms, spin-polarised): from 13 s to 22 s (both of those: 18 k-points) on 16 vCPUs (Intel Xeon), summing to 3.0 min.", "UppASD, classical Heisenberg Monte Carlo temperature scan with the model's ground state (2 spins and 26 couplings per cell, supercells of some thousands of spins): 48 s on 16 vCPUs (AMD EPYC).", "Together these used 69 vCPU-minutes."]}}